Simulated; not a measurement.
{"formula": "Sr2ZnRhO6", "space_group": "I4/m", "property": "orbital make-up of the electronic states", "method": {"name": "r²SCAN, with Löwdin's projections of the states", "program": "our DFT code", "known_error": "In our tests on 61 crystals, our DFT code and VASP agreed within 0.05 eV on a centre and 1 point on a share nine times in ten, but another choice of orbitals often changes a share by 10 to 60% of itself, and typically moves a centre by 0.1 eV, or by 0.3 for an early metal's d and 0.7 for a metal's p."}, "notes": ["Our DFT code projects the states on free atoms' orbitals, made orthogonal by Löwdin's method, and our own script averages over energy, so counts and shares are approximate.", "A shell's centre is the mean energy of the middle 80% of its filled states, over all its element's atoms, and its marks are the means around their 10% and 90% points. Its count includes its share of the bonds, so a formally empty shell has one too.", "What a shell has below the lowest energy that is counted, as in the 2s bands of N, O and F, is left out, so its count can be short.", "In our tests against measurement (in arXiv:1505.05245 and arXiv:2007.11150), r²SCAN put the d states of Zn and Cd 1.6 to 3.2 eV too high.", "Energies are from the valence-band top, and states are counted down to −12 eV, or −17 for Zn 3d. A shell may have gaps between its marks, so its centre is a mean and needn't be a level. Weight in a distant band can pull a mark far out, and the centre too.", "The shares of the highest filled and the lowest empty state are means over any states that are degenerate with them. Those within 0.3 eV can differ, since a flatter band nearby can outweigh that state.", "The rest of the states lies in shells that aren't named, such as most elements' outer s, or in no orbital, as between the atoms. Most metals' empty p shells aren't projected on, so their neighbours' counts and shares take in part of that weight.", "The empty d shell of Sr is projected on for the shares, and not for the counts.", "The d shell of Sr is wide enough to take in part of the neighbours' states, so its weight in the filled states can be too high.", "The remaining notes are on the crystal's structure and ground state.", "r²SCAN can choose the wrong magnetic order, or give one to a crystal that really has none."], "caution": "The crystal's structure or ground state is in some doubt; see the notes after the results.", "values": {"filled_shells": {"Zn 3d": {"electrons_per_atom": 9.9, "centre_eV": -4.61, "lower_mark_eV": -5.8, "upper_mark_eV": -2.1}, "Rh 4d": {"electrons_per_atom": 6.5, "centre_eV": -4.81, "lower_mark_eV": -6.4, "upper_mark_eV": -0.9}, "O 2p": {"electrons_per_atom": 5.1, "centre_eV": -2.23, "lower_mark_eV": -5.6, "upper_mark_eV": -0.4}}, "shares_within_0.3_eV_of_the_valence_band_top_percent": {"O 2p": 83, "Rh 4d": 9, "Zn 3d": 5, "Sr 4d": 2, "the rest": 2}, "shares_within_0.3_eV_of_the_conduction_band_bottom_percent": {"O 2p": 48, "Rh 4d": 45, "Sr 4d": 4, "Zn 3d": 1, "the rest": 3}, "shares_of_the_highest_filled_state_percent": {"O 2p": 68, "Rh 4d": 24, "Zn 3d": 3, "Sr 4d": 3, "the rest": 1}, "shares_of_the_lowest_empty_state_percent": {"Rh 4d": 48, "O 2p": 39, "Sr 4d": 5, "Zn 3d": 3, "the rest": 4}}, "structure": {"cell": {"a": 5.522, "c": 8.014}, "sites": [["Sr", "4d", 0, 0.5, 0.25], ["Zn", "2a", 0, 0, 0], ["Rh", "2b", 0, 0, 0.5], ["O", "4e", 0, 0, 0.2591], ["O", "8h", 0.2153, 0.2998, 0]], "relaxed_in": "r²SCAN", "starting_structure": "a calculated one from the Open Quantum Materials Database"}, "ground_state": {"method": "r²SCAN", "program": "our DFT code", "energy_above_hull_meV_per_atom": 0, "magnetic_order": "antiferromagnetic"}, "notes_on_the_results": {"notes": ["The remaining notes are on the crystal's structure and ground state.", "The crystal's relaxation began in space group P-1 with 10 atoms in the primitive cell, and ended within 0.03 Å of the higher symmetry of space group I4/m.", "Without a U, the gap in r²SCAN of a compound with moments on an open d shell can be several times too narrow.", "The ground state leaves out spin–orbit coupling, which is strong on Rh, and can change or remove the moments, and with them the order and any gap."]}, "run_times": {"this_property": ["Our DFT code, r²SCAN single point with density of states, 2 runs (20 atoms, 144 k-points, 700-point k-mesh for the density of states, spin-polarised): 4.5 min each on 16 vCPUs (Intel Xeon).", "Of these, the runs added for the analysis of the shells (methods run: r²SCAN) used 71 vCPU-minutes.", "Of these, the runs added for the analysis of the band edges (methods run: r²SCAN) used 71 vCPU-minutes.", "A calculation may also rest on runs that weren't added for it."]}}